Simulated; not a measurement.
{"formula": "YbPd2As2", "space_group": "I4/mmm", "property": "band gap", "method": {"name": "HSE06, without phonons or spin–orbit coupling, but for the values that name the coupling", "program": "dft", "known_error": "In our tests HSE06 closed several narrow gaps, of up to 0.3 eV, and an optical one of 0.75 eV. A zero can also be false where the real crystal has a lower symmetry."}, "notes": ["The remaining notes are on the crystal's structure and ground state.", "r²SCAN binds trivalent Yb too weakly, by about 0.6 eV for each Yb atom beyond its usual error, and divalent YbCl₂ by 0.4, in our tests against measurement. It also puts Yb's filled 4f levels too high, which narrows the gap of a compound of divalent Yb or closes it."], "caution": "The crystal's structure or ground state is in some doubt; see the notes after the results.", "values": {"band_gap_eV": 0.0, "band_gap_with_spin_orbit_eV": 0.0}, "structure": {"cell": {"a": 4.249, "c": 10.298}, "sites": [["Yb", "2a", 0, 0, 0], ["Pd", "4d", 0, 0.5, 0.25], ["As", "4e", 0, 0, 0.3819]], "relaxed_in": "r²SCAN", "starting_structure": "a calculated one from the Open Quantum Materials Database"}, "ground_state": {"method": "r²SCAN", "program": "dft", "energy_above_hull_meV_per_atom": 33, "band_gap_eV": 0.0, "band_gap_with_spin_orbit_eV": 0.0, "magnetic_order": "none"}, "notes_on_the_results": {"notes": ["When HSE06 is made self-consistent with spin–orbit coupling, there is still no gap.", "The remaining notes are on the crystal's structure and ground state.", "Spin–orbit coupling takes the ground state's density of states at the Fermi level from 0.48 to 0.73 per eV per atom. So large a change may come from a sharp peak, and is then unreliable."]}, "run_times": {"this_property": ["HSE06 single point with band energies (5 atoms, 147 k-points, bands at 7 k-points): 67 s on 16 vCPUs (Intel Xeon).", "r²SCAN+SOC single point with band energies (5 atoms, 288 k-points, with a search for the band edges over many further k-points): 17 s on 16 vCPUs (Intel Xeon).", "HSE06+SOC single point with band energies (5 atoms, 147 k-points, bands at 3 k-points): 4.2 min on 16 vCPUs (Intel Xeon).", "Together these used 90 vCPU-minutes."]}}